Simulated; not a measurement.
{"formula": "Rb3CeAc2S6", "space_group": "C2/m", "property": "Bader charges", "method": {"name": "r²SCAN+rVV10, with Bader's analysis of the density", "program": "our DFT code", "known_error": "In our tests on over 100 crystals, our DFT code's and VASP's mean charges of an element differed by 0.01 e in the median, and by about 0.3 e at most, in perchlorates, where our DFT code's match a calculation with all the electrons."}, "notes": ["A Bader charge is not an oxidation state: in a salt it's usually smaller, and in an alloy it also counts how the atoms share the space.", "Our own script averages the atoms' charges, and gives any maximum of the density on a bond between two like atoms of a non-metal or metalloid to those atoms.", "The values leave out spin–orbit coupling.", "The remaining notes are on the crystal's structure and ground state.", "r²SCAN leaves the 4f electron of trivalent Ce at the Fermi level, which can make an insulator a metal. A partly filled 4f shell has several states in r²SCAN, and a calculation can end in one that is up to 0.1 eV per atom above the lowest.", "r²SCAN+rVV10 can choose the wrong magnetic order, or give one to a crystal that really has none."], "caution": "The crystal's structure or ground state is in some doubt; see the notes after the results.", "values": {"mean_charges_e": {"Rb": 0.8, "Ce": 1.9, "Ac": 2.06, "S": -1.4}, "mean_basin_volumes_Å3": {"Rb": 28.9, "Ce": 21.0, "Ac": 25.2, "S": 36.7}}, "structure": {"cell": {"a": 7.573, "b": 13.116, "c": 8.024, "beta": 108.35}, "sites": [["Rb", "2a", 0, 0, 0], ["Rb", "4g", 0, 0.3329, 0], ["Ce", "2d", 0, 0.5, 0.5], ["Ac", "4h", 0, 0.1666, 0.5], ["S", "4i", 0.2449, 0, 0.7041], ["S", "8j", 0.2298, 0.3383, 0.7043]], "relaxed_in": "r²SCAN+rVV10", "starting_structure": "a calculated one from the Alexandria database"}, "ground_state": {"method": "r²SCAN+rVV10", "program": "our DFT code", "energy_above_hull_meV_per_atom": 4, "magnetic_order": "ferromagnetic", "kind_of_order_is_decided_in_this_method": false}, "notes_on_the_results": {"notes": ["The remaining notes are on the crystal's structure and ground state.", "The magnetic order is undecided, since the lowest states are too close to rank with confidence. The spins lie 7.6 Å or more apart and hardly couple, so they would be paramagnetic at all but the lowest temperatures.", "Beside the open 4f shell of trivalent Ce, the gap in r²SCAN+rVV10 usually opens at the 4f levels, and one of this size was typically a third of HSE06's in our tests."]}, "run_times": {"this_property": ["Our DFT code, r²SCAN+rVV10 single point with Bader charges (12 atoms, 108 k-points, spin-polarised): 32 s on 16 vCPUs (AMD EPYC)."]}}